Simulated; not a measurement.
{"formula": "As2S3", "space_group": "P2_1/c", "property": "sound speeds, the Debye temperature, and rough estimates of the thermal conductivity", "method": {"name": "Christoffel's equation for sound, starting from the crystal as relaxed in r²SCAN", "program": "VASP 6.6.1", "run_in": "r²SCAN", "by_quantity": ["Debye temperature, longitudinal speed of sound, transverse speed of sound: r²SCAN, from the elastic constants"], "in_general": "The elastic constants, from strained cells in the ground state's own method, give the speeds and the Debye temperature. Cahill's model gives the conductivity of a glass, and Slack's formula a rough one for the crystal, with no scattering calculated and the anharmonicity guessed from Poisson's ratio. In our test on 51 measured crystals, with r²SCAN's elastic constants, Slack's was typically off by a factor of 2.6, either way. The ground state's own program gives the stresses. Our own scripts fit the elastic constants to them, and apply the published formulas.", "caveats": ["r²SCAN has no long-range dispersion forces, so any speed that rests on contacts between neutral layers, chains or molecules is unsure."]}, "notes": ["r²SCAN has no long-range dispersion forces, so any speed that rests on contacts between neutral layers, chains or molecules is unsure."], "values": {"longitudinal_sound_speed_of_a_polycrystal_in_km/s": 2.86, "shear_sound_speed_of_a_polycrystal_in_km/s": 1.67, "Debye_mean_of_the_sound_speeds_in_km/s": 1.6, "highest_sound_speed_in_any_direction_in_km/s": 5.16, "lowest_sound_speed_in_any_direction_in_km/s": 0.82, "acoustic_impedance_of_a_polycrystal_in_MRayl": 9.1, "Debye_temperature_from_the_elastic_constants_in_K": 162, "least_lattice_thermal_conductivity_at_300_K_by_Cahill's_model_in_W/(m_K)": 0.39, "lattice_thermal_conductivity_at_300_K_by_Slack's_formula_in_W/(m_K)": 0.4}, "structure": {"cell": {"a": 4.472, "b": 10.093, "c": 12.203, "beta": 111.02}, "sites": [["As", "4e", 0.0874, 0.3088, 0.2323], ["As", "4e", 0.3708, 0.179, 0.0166], ["S", "4e", 0.0493, 0.7146, 0.1217], ["S", "4e", 0.1663, 0.1129, 0.1543], ["S", "4e", 0.3906, 0.6297, 0.9022]], "relaxed_in": "r²SCAN", "starting_structure": "a measured one from the Crystallography Open Database"}, "notes_on_the_results": {"notes": ["Sound, from the elastic constants by VASP's r²SCAN: in a polycrystal 2.86 km/s lengthwise and 1.67 in shear, from a bulk modulus of 14.1 GPa, a shear modulus of 8.9 GPa and a density of 3.18 g/cm³. Its acoustic impedance is 9.1 MRayl.", "The three waves' speeds in km/s are 2.65, 2.44 and 0.85 along a; 2.12, 1.52 and 0.82 along b; 5.02, 2.44 and 1.38 along c. Over all directions they range from 0.82 to 5.16.", "Debye temperature: 162 K, from a mean speed of 1.60 km/s, which is over the single crystal's directions and weights the slowest waves most.", "Cahill's model gives 0.39 W/(m K) at 300 K for the conductivity that its lattice would have as a glass, which is roughly the least that it could have.", "Slack's formula gives 0.43 W/(m K) at 300 K, for 20 atoms in the primitive cell and a Grüneisen parameter of 1.45, which is only guessed from Poisson's ratio, 0.24. No scattering of phonons was calculated."]}, "run_times": {"this_calculation": ["The learned potential PET-OMat, finite-difference Hessian to precondition DFT's relaxation, 9 runs (20 atoms): 11 to 14 s each on 4 vCPUs (AMD EPYC), summing to 1.9 min.", "VASP, r²SCAN relaxation in a fixed cell for the elastic constants, 9 runs (20 atoms, 40 k-points): from 10 min (3 steps) to 18 min (4 steps) on 16 vCPUs, summing to 2.1 h.", "Together these used 33 vCPU-hours."]}}